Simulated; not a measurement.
{"material": "amorphous Hf₀.₇Mg₀.₃O₁.₇ on monolayer WSe₂", "family": "amorphous insulators on monolayer channels", "design": {"channel": "WSe2", "host": "Hf", "guest": "Mg", "share": 0.3, "nitrogen": 0}, "what": "one cell of amorphous Hf₀.₇Mg₀.₃O₁.₇", "formula": "Hf28Mg12O68", "method": "Quenched from the melt with the learned potential PET-MAD, which also gave the vibrations, and relaxed with its cell in r²SCAN (our DFT code). The gap with vibrations is from one snapshot, so its difference from the gap at rest is noisy. A gap is at Γ. It passes over one filled level for every 20 anions, and up to as many empty ones that are spread over fewer than ten atoms. The optical permittivity is from r²SCAN in VASP.", "check_against_measurements": {"summary": "This method failed its check, against 20 barriers for holes by photoemission on MoS₂ and WS₂ of one or more layers. A change of insulator was 1.31 eV off (root mean square), where 0.5 was allowed and predicting no change gives 1.28. The values were 1.0 eV off, and the worst, one each of TiO₂ and ZnO, 2.5 eV. Three changes of channel on silica were 0.95 eV off, against 0.57. Six conduction edges by internal photoemission were from 0.4 eV too low to 1.4 eV too high. These figures are from before hydrogen was tethered to the anions in the melt. The channel's gap, which the barrier for electrons subtracts, is unchecked, as are the density, the permittivity and the bonds.", "properties": {}}, "caveats": ["By our own rule, a cell is partly crystallised if its cations' strongest Bragg peak is over half a perfect crystal's. Glassy ones have 0.15 to 0.4 of it, and some lie between.", "The hybrid's gaps of these glasses can miss those of real films by about 2 eV either way. Silica's is 9.9 eV against a measured 8.9 (Afanas'ev and Stesmans, 2000)."], "quench_ps": 13.8, "partly_crystallised": false, "density_g_cm3": 7.832, "optical_permittivity_zz": 3.826, "gap_ev": {"r2scan": 4.576, "hse06": 5.606, "dielectric_dependent_pbe0": 6.461, "dielectric_dependent_pbe0_with_vibrations": 5.762}, "cations": {"Hf": {"anions_around": 6.286, "median_bond_angstrom": 2.107}, "Mg": {"anions_around": 4.917, "median_bond_angstrom": 2.049}}, "largest_force_left_ev_angstrom": 0.064, "structure_from_learned_potential": {"lattice_angstrom": [[11.059, 0.0, 0.0], [0.0, 11.059, 0.0], [0.0, 0.0, 11.059]], "sites_fractional": [["Mg", 0.0833, 0.0777, 0.0908], ["Hf", 0.7676, 0.6528, 0.5341], ["Mg", 0.2347, 0.1427, 0.8759], ["O", 0.6872, 0.2782, 0.2228], ["Hf", 0.0222, 0.7992, 0.2516], ["O", 0.2013, 0.2, 0.0361], ["Hf", 0.4072, 0.5221, 0.0575], ["Mg", 0.1497, 0.3284, 0.1489], ["O", 0.3595, 0.0563, 0.7635], ["O", 0.0591, 0.4131, 0.8193], ["O", 0.6996, 0.4886, 0.58], ["Hf", 0.5554, 0.801, 0.9979], ["O", 0.8291, 0.1367, 0.3507], ["O", 0.3991, 0.571, 0.232], ["O", 0.726, 0.6307, 0.3549], ["O", 0.6886, 0.2565, 0.5161], ["Mg", 0.177, 0.9126, 0.4933], ["O", 0.3276, 0.4532, 0.9025], ["Hf", 0.0009, 0.0134, 0.7494], ["Hf", 0.3624, 0.1574, 0.5889], ["Hf", 0.3465, 0.1589, 0.1474], ["Hf", 0.6207, 0.1887, 0.051], ["O", 0.1622, 0.9586, 0.8837], ["O", 0.8357, 0.2747, 0.7217], ["Mg", 0.2991, 0.6176, 0.5978], ["O", 0.8457, 0.4916, 0.8763], ["O", 0.043, 0.8895, 0.0814], ["Hf", 0.1598, 0.5451, 0.9176], ["Hf", 0.5346, 0.4023, 0.5647], ["O", 0.767, 0.0949, 0.1078], ["O", 0.0404, 0.9349, 0.3829], ["O", 0.0444, 0.1852, 0.2338], ["O", 0.5338, 0.3798, 0.0185], ["O", 0.3884, 0.8792, 0.9318], ["O", 0.845, 0.8611, 0.2762], ["Mg", 0.9299, 0.5927, 0.7576], ["O", 0.5694, 0.7792, 0.1714], ["Hf", 0.4538, 0.3237, 0.8476], ["O", 0.0437, 0.6765, 0.8708], ["Hf", 0.2303, 0.851, 0.0376], ["Hf", 0.0891, 0.5139, 0.4602], ["O", 0.8699, 0.9267, 0.8455], ["O", 0.206, 0.7763, 0.2136], ["O", 0.2777, 0.6634, 0.0095], ["O", 0.1353, 0.4045, 0.3188], ["Hf", 0.5226, 0.0196, 0.8399], ["Hf", 0.3522, 0.3996, 0.332], ["O", 0.5958, 0.9881, 0.0038], ["O", 0.8706, 0.0238, 0.6221], ["O", 0.0599, 0.1793, 0.7842], ["O", 0.6121, 0.7742, 0.5843], ["Hf", 0.8624, 0.9725, 0.4258], ["O", 0.4864, 0.1046, 0.4626], ["O", 0.7879, 0.6975, 0.724], ["O", 0.9234, 0.685, 0.1373], ["O", 0.4616, 0.5526, 0.6144], ["O", 0.1721, 0.4969, 0.629], ["O", 0.1842, 0.1673, 0.5544], ["O", 0.5432, 0.4091, 0.3711], ["O", 0.3391, 0.366, 0.1471], ["O", 0.8779, 0.4051, 0.1702], ["Hf", 0.8754, 0.2262, 0.1805], ["O", 0.5067, 0.2519, 0.6774], ["O", 0.2929, 0.271, 0.754], ["Hf", 0.138, 0.3207, 0.6753], ["Hf", 0.7133, 0.4517, 0.2749], ["Hf", 0.6359, 0.1556, 0.3609], ["O", 0.631, 0.1644, 0.858], ["O", 0.0246, 0.3378, 0.5257], ["O", 0.5861, 0.4371, 0.7958], ["O", 0.1037, 0.4777, 0.0658], ["O", 0.3679, 0.3283, 0.5072], ["O", 0.3436, 0.7308, 0.7292], ["Hf", 0.52, 0.9177, 0.4997], ["Mg", 0.7757, 0.9688, 0.9943], ["Hf", 0.2766, 0.8908, 0.743], ["Mg", 0.9937, 0.5303, 0.1928], ["O", 0.2861, 0.2178, 0.3071], ["O", 0.8364, 0.8213, 0.5306], ["O", 0.6128, 0.0103, 0.6697], ["O", 0.3418, 0.9544, 0.5701], ["O", 0.2797, 0.5424, 0.4249], ["O", 0.7506, 0.7946, 0.0168], ["O", 0.4335, 0.1702, 0.9665], ["O", 0.9574, 0.1898, 0.011], ["O", 0.2689, 0.9956, 0.1331], ["Hf", 0.3185, 0.7045, 0.3353], ["Hf", 0.7393, 0.7291, 0.1954], ["Hf", 0.6807, 0.4828, 0.9468], ["Mg", 0.9318, 0.768, 0.976], ["O", 0.8452, 0.4169, 0.3874], ["O", 0.6705, 0.9792, 0.4102], ["O", 0.7523, 0.3141, 0.9863], ["O", 0.5976, 0.8398, 0.8155], ["O", 0.0278, 0.636, 0.3402], ["O", 0.6924, 0.5562, 0.1258], ["Hf", 0.8386, 0.369, 0.5556], ["Hf", 0.748, 0.8723, 0.6953], ["O", 0.5345, 0.6227, 0.9498], ["O", 0.5198, 0.1351, 0.205], ["Hf", 0.9105, 0.3123, 0.8827], ["Mg", 0.6825, 0.1798, 0.6845], ["Mg", 0.1218, 0.2295, 0.3904], ["Mg", 0.5198, 0.6783, 0.7297], ["O", 0.9259, 0.5525, 0.577], ["O", 0.2186, 0.7431, 0.4829], ["O", 0.1138, 0.9104, 0.6586], ["O", 0.4445, 0.8178, 0.3791]]}, "structure_after_r2scan": {"lattice_angstrom": [[11.1, 0.088, -0.035], [0.088, 11.007, 0.046], [-0.035, 0.046, 11.067]], "sites_fractional": [["Mg", 0.0837, 0.0822, 0.0863], ["Hf", 0.7583, 0.6555, 0.5345], ["Mg", 0.2306, 0.1429, 0.8696], ["O", 0.6881, 0.2773, 0.2184], ["Hf", 0.0219, 0.8009, 0.2524], ["O", 0.2093, 0.2001, 0.0316], ["Hf", 0.4, 0.5294, 0.0604], ["Mg", 0.1502, 0.328, 0.1477], ["O", 0.3609, 0.0567, 0.7671], ["O", 0.0527, 0.4158, 0.8187], ["O", 0.6973, 0.4859, 0.5692], ["Hf", 0.5502, 0.8129, 0.002], ["O", 0.8291, 0.1343, 0.3537], ["O", 0.4014, 0.5698, 0.2359], ["O", 0.7323, 0.6276, 0.3529], ["O", 0.6899, 0.2513, 0.5201], ["Mg", 0.1797, 0.912, 0.4972], ["O", 0.3185, 0.4638, 0.9013], ["Hf", 0.005, 0.0072, 0.7529], ["Hf", 0.3651, 0.1544, 0.594], ["Hf", 0.3495, 0.1592, 0.1503], ["Hf", 0.6263, 0.1885, 0.0547], ["O", 0.1595, 0.9601, 0.8857], ["O", 0.8429, 0.284, 0.7167], ["Mg", 0.2971, 0.6149, 0.5977], ["O", 0.8414, 0.4974, 0.884], ["O", 0.0433, 0.8949, 0.0849], ["Hf", 0.1503, 0.5474, 0.9189], ["Hf", 0.5384, 0.3919, 0.5645], ["O", 0.774, 0.0949, 0.106], ["O", 0.0391, 0.9337, 0.388], ["O", 0.0485, 0.1848, 0.2336], ["O", 0.5263, 0.3943, 0.0167], ["O", 0.3799, 0.8735, 0.9312], ["O", 0.8444, 0.8582, 0.2839], ["Mg", 0.9258, 0.59, 0.757], ["O", 0.5677, 0.7842, 0.175], ["Hf", 0.446, 0.3431, 0.8452], ["O", 0.0365, 0.6789, 0.868], ["Hf", 0.2272, 0.853, 0.0409], ["Hf", 0.0913, 0.5122, 0.4568], ["O", 0.8793, 0.912, 0.8452], ["O", 0.2061, 0.7806, 0.2188], ["O", 0.265, 0.6646, 0.0151], ["O", 0.1423, 0.3982, 0.3218], ["Hf", 0.5342, 0.0335, 0.8339], ["Hf", 0.3522, 0.3973, 0.3332], ["O", 0.5805, 0.9972, 0.011], ["O", 0.8651, 0.0284, 0.6297], ["O", 0.0611, 0.175, 0.784], ["O", 0.6104, 0.7695, 0.5865], ["Hf", 0.8616, 0.9692, 0.4297], ["O", 0.4857, 0.1058, 0.4626], ["O", 0.78, 0.6905, 0.7263], ["O", 0.9217, 0.6918, 0.1344], ["O", 0.4577, 0.543, 0.604], ["O", 0.1687, 0.4956, 0.6279], ["O", 0.1888, 0.1655, 0.5563], ["O", 0.5456, 0.3984, 0.3688], ["O", 0.3365, 0.3665, 0.1477], ["O", 0.8709, 0.4061, 0.1573], ["Hf", 0.877, 0.2275, 0.1883], ["O", 0.5149, 0.2472, 0.6939], ["O", 0.2913, 0.2764, 0.7525], ["Hf", 0.132, 0.3199, 0.6763], ["Hf", 0.7092, 0.4525, 0.2729], ["Hf", 0.6354, 0.1571, 0.3639], ["O", 0.6962, 0.1101, 0.8543], ["O", 0.0263, 0.336, 0.5223], ["O", 0.5747, 0.4636, 0.7946], ["O", 0.0986, 0.4775, 0.0671], ["O", 0.3738, 0.3231, 0.5076], ["O", 0.3465, 0.724, 0.7299], ["Hf", 0.5214, 0.9174, 0.5012], ["Mg", 0.7668, 0.9819, 0.9742], ["Hf", 0.284, 0.8874, 0.75], ["Mg", 0.9834, 0.5327, 0.1855], ["O", 0.2891, 0.2106, 0.3067], ["O", 0.836, 0.8207, 0.5389], ["O", 0.6101, 0.0057, 0.6584], ["O", 0.3464, 0.9518, 0.5753], ["O", 0.2786, 0.5395, 0.4244], ["O", 0.7454, 0.8056, 0.0194], ["O", 0.4613, 0.1847, 0.9465], ["O", 0.958, 0.2019, 0.0147], ["O", 0.2758, 0.9962, 0.1327], ["Hf", 0.319, 0.704, 0.3384], ["Hf", 0.7382, 0.7352, 0.1942], ["Hf", 0.6742, 0.4932, 0.9496], ["Mg", 0.9272, 0.7762, 0.9736], ["O", 0.8435, 0.3943, 0.3751], ["O", 0.6699, 0.9788, 0.4095], ["O", 0.7338, 0.3162, 0.9684], ["O", 0.6013, 0.8519, 0.823], ["O", 0.0281, 0.6324, 0.3342], ["O", 0.6899, 0.562, 0.1256], ["Hf", 0.8412, 0.3702, 0.5496], ["Hf", 0.7468, 0.8691, 0.7027], ["O", 0.5259, 0.6326, 0.9561], ["O", 0.5217, 0.1407, 0.2053], ["Hf", 0.9023, 0.3186, 0.885], ["Mg", 0.7165, 0.1579, 0.6781], ["Mg", 0.1261, 0.2249, 0.3909], ["Mg", 0.5155, 0.6503, 0.7361], ["O", 0.92, 0.5489, 0.5716], ["O", 0.2175, 0.7412, 0.4833], ["O", 0.1199, 0.9091, 0.6622], ["O", 0.4432, 0.8149, 0.3839]]}, "run_times": ["r²SCAN and HSE06 on the channel in our DFT code, 2 runs (3 to 12 atoms): 24 to 45 s each on 16 vCPUs (AMD EPYC, Intel Xeon).", "melt, quench and vibrations of the glass with PET-MAD, 6 runs (108 atoms): 838 to 2,374 s each on 4 vCPUs (AMD EPYC, Intel Xeon).", "r²SCAN relaxation of the glass in our DFT code, 6 runs (108 atoms): 96 to 877 s each on 16 vCPUs (AMD EPYC).", "levels of the glass in our DFT code, once with HSE06 and twice with dielectric-dependent PBE0, 6 runs (108 atoms): 447 to 866 s each on 16 vCPUs (AMD EPYC).", "melt and quench of the film with PET-MAD, 16 runs (139 atoms): 1,595 to 2,445 s each on 4 vCPUs (AMD EPYC).", "relaxation of the sheet on the film with PET-MAD and D3, 16 runs (175 atoms): 423 to 785 s each on 4 vCPUs (AMD EPYC).", "r²SCAN+rVV10 relaxation of the stack in our DFT code, 16 runs (175 atoms): 116 to 274 s each on 16 vCPUs (AMD EPYC, Intel Xeon)."]}